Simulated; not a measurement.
{"material": "P6/mmm YB₂(11-20) on I4/mmm TiAl₃(001)", "family": "joints between two conductors", "design": {"substrate": "TiAl3", "film": "YB2", "fit": 1}, "method": "One abrupt interface between two stoichiometric slabs in vacuum, at 0 K, with the film strained to the substrate. Indices are on the axes of each space group's standard setting. Each crystal was relaxed beforehand in r²SCAN+rVV10 in VASP. The learned potential PET-MAD ranked its faces and endings, and with D3 chose the arrangement, and but for magnetic metals and some other magnets set the film's thinning and inner displacements and each slab's far face, which DFT holds as they are. r²SCAN+rVV10 in our DFT code (PAW, 480 eV, dipole correction) relaxed up to 6 Å on each side of the interface, and the same atoms of each slab alone, for up to three pairs of endings. The values are those of the pair with the highest work of separation less the cost of its two cuts, which is the potential's less what the bare slabs gain in DFT.", "check_against_measurements": {"summary": "The works were compared with published values for 30 pairs. The 6 pairs of solid elements, whose values rest on estimated surface energies, were 0.27 J/m² off (root mean square), but the 24 of a metal on a carbide, nitride or boride, mostly measured as liquid drops and then raised by 28% (the median by which the solid metals' calculated surface energies exceed their liquids' measured surface tensions), were 1.3 J/m² too high on average, and their differences hardly beat predicting none (1.15 against 1.26 J/m²). The work functions of 41 faces, nearly all of elements, were 0.31 eV off, and 0.11 eV too low on average. Works between other compounds, and the distance, are unchecked. About a fifth of the library was added after this comparison: most of its magnets, ordered alloys and semimetals, every crystal of over 24 atoms, and those with Pr, Nd or a noble gas.", "properties": {"work of separation": {"bar": "missed, with an error in a change of 1.18 J/m², against a bar of 0.45 and 1.44 for predicting no change", "least_change_taken_as_resolved": "1.45 J/m²"}, "contact potential": {"bar": "missed, with an error in a change of 0.41 eV, against a bar of 0.30 and 0.82 for predicting no change", "least_change_taken_as_resolved": "0.45 eV"}}}, "warnings": ["Nothing tests how far the two crystals would react in time, or whether this interface could be grown. Other faces, endings or oxygen contents can give very different values."], "caution": "Some of these results are doubtful; see the notes after them.", "substrate": {"formula": "TiAl3", "space_group": "I4/mmm", "lattice_lengths_A": [3.816, 3.816, 8.548], "face": "(001)", "cells_in_the_ending": 1, "outer_planes_before_relaxing": "TiAl, Al₂ at 2.1 Å", "on_the_relaxed_bare_face": "each element's outermost atom lies at a depth of 0.0 Å for Al and 0.1 Å for Ti", "bare_work_function_eV": 4.34}, "film": {"formula": "YB2", "space_group": "P6/mmm", "lattice_lengths_A": [3.296, 3.296, 3.86], "face": "(11-20)", "cells_in_the_ending": 1, "outer_planes_before_relaxing": "YB₂, YB₂ at 1.6 Å", "on_the_relaxed_bare_face": "each element's outermost atom lies at a depth of 0.0 Å for Y and 0.4 Å for B", "note": "The lattice lengths are the unstrained crystal's, and the bare levels the strained film's.", "bare_work_function_eV": 3.12}, "fit": "2 cells of YB₂(11-20) on 3 of TiAl₃(001), with [0001] along [100], in 43.7 Å² and 78 atoms; the film is strained by +0.3% and −1.1% in the plane and +0.3% along its normal", "values": {"work_of_separation_J_per_m2": 3.02, "shortest_distance_across_A": 2.26, "contact_potential_eV": -1.22}, "standard_errors": {}, "definitions": {"work_of_separation_J_per_m2": "The energy to part the interface into two relaxed slabs, with the film still strained.", "shortest_distance_across_A": "The shortest distance between an atom of the substrate and one of the film.", "contact_potential_eV": "The film's work function less the substrate's, on the bare faces that join."}, "search": ["the learned potential PET-MAD, with D3's dispersion, relaxed 32 placings of 2 pairs of endings, and has a work of separation of 3.08 J/m² for this one", "TiAl₃ ends, before relaxing and in one cell of its face, in TiAl, Al₂ at 2.1 Å", "YB₂ ends, before relaxing and in one cell of its face, in YB₂, YB₂ at 1.6 Å"], "other_endings": ["in the same DFT with TiAl₃ ending in Al₂, TiAl at 2.1 Å, which ranks 0.09 J/m² behind: contact potential −1.12 eV and work of separation 2.90 J/m², with a bare work function of 4.23 eV for TiAl₃ and B–Al nearest across (its joined cell's furthest atom, of Al, moved 2.13 Å; less sure, for a rearranged joined cell)"], "bonding": "shortest distance across 2.26 Å (B–Ti, the film's atom first); contacts within 1.17 times their covalent radii and 0.7 Å of both atoms' shortest: B–Ti 11.4 per nm² at 2.26–2.60 Å, B–Al 4.6 per nm² at 2.33 Å, Y–Al 4.6 per nm² at 2.79–2.87 Å", "structure": {"cell_A": [[3.816, 0.0, 0.0], [0.0, 11.447, 0.0], [0.0, 0.0, 38.4]], "symbols": "Al Al Ti Al Al Al Ti Al Al Al Ti Al Al Al Ti Al Al Al Ti Al Al Al Ti Al Al Al Ti Al Al Al Ti Al Al Al Ti Al Y B B Y B B Y B B Y B B Y B B Y B B Y B B Y B B Y B B Y B B Y B B Y B B Y B B Y B B", "substrate_atoms": 36, "positions_from_the_learned_potential_A": [[1.91, 3.82, 7.68], [0.0, 1.91, 7.68], [0.0, 3.81, 9.72], [1.91, 1.91, 9.78], [3.82, 1.91, 11.87], [1.91, 3.82, 11.87], [1.91, 1.9, 13.97], [0.0, 3.8, 13.98], [1.91, 3.71, 16.1], [3.82, 1.91, 16.11], [0.0, 0.09, 18.26], [1.91, 1.98, 18.61], [1.91, 7.63, 7.68], [0.0, 5.72, 7.68], [0.0, 7.63, 9.72], [1.91, 5.72, 9.78], [3.82, 5.72, 11.87], [1.91, 7.63, 11.87], [1.91, 5.73, 14.01], [3.82, 7.63, 13.97], [1.91, 7.62, 16.08], [3.82, 5.68, 16.07], [0.0, 3.77, 18.16], [1.91, 5.74, 17.92], [1.91, 0.0, 7.68], [0.0, 9.54, 7.68], [0.0, 11.45, 9.72], [1.91, 9.54, 9.78], [3.82, 9.54, 11.87], [1.91, 0.0, 11.87], [1.91, 9.54, 14.02], [0.0, 0.02, 13.99], [1.91, 0.12, 16.14], [3.82, 9.6, 16.07], [0.0, 7.59, 18.75], [1.91, 9.5, 17.87], [1.91, 4.76, 30.72], [0.0, 6.79, 30.28], [0.0, 8.46, 30.28], [1.91, 7.62, 28.82], [3.81, 9.57, 28.92], [0.0, 5.68, 28.92], [1.91, 4.76, 27.25], [0.0, 6.67, 27.17], [3.82, 8.57, 27.18], [1.91, 7.62, 25.56], [0.0, 9.53, 25.56], [0.0, 5.72, 25.56], [1.91, 4.76, 23.94], [3.82, 6.68, 23.97], [3.81, 8.57, 23.95], [1.91, 7.57, 22.28], [3.81, 9.46, 22.3], [3.81, 5.68, 22.29], [1.91, 10.31, 20.54], [0.0, 6.67, 20.83], [3.82, 8.43, 20.84], [1.91, 10.48, 30.72], [0.0, 1.06, 30.28], [0.0, 2.74, 30.28], [1.91, 1.9, 28.82], [3.81, 3.84, 28.92], [0.0, 11.4, 28.92], [1.91, 10.49, 27.25], [0.0, 0.95, 27.17], [3.82, 2.85, 27.18], [1.91, 1.9, 25.56], [0.0, 3.81, 25.56], [0.0, 11.44, 25.56], [1.91, 10.49, 23.88], [0.0, 0.95, 23.86], [3.81, 2.85, 23.87], [1.91, 1.9, 22.06], [0.0, 3.92, 22.48], [3.82, 11.39, 22.22], [1.91, 4.73, 20.57], [0.0, 0.67, 20.65], [3.81, 2.14, 19.83]], "relaxed_positions_A": [[1.91, 3.82, 7.68], [0.0, 1.91, 7.68], [0.0, 3.81, 9.72], [1.91, 1.91, 9.78], [3.82, 1.91, 11.87], [1.91, 3.82, 11.87], [1.91, 1.91, 13.99], [-0.0, 3.81, 13.98], [1.91, 3.73, 16.1], [3.82, 1.93, 16.13], [-0.0, 0.12, 18.34], [1.91, 1.98, 18.58], [1.91, 7.63, 7.68], [0.0, 5.72, 7.68], [0.0, 7.63, 9.72], [1.91, 5.72, 9.78], [3.82, 5.72, 11.87], [1.91, 7.63, 11.87], [1.91, 5.73, 14.02], [3.82, 7.64, 13.98], [1.91, 7.63, 16.06], [3.82, 5.7, 16.08], [-0.0, 3.77, 18.22], [1.91, 5.76, 17.94], [1.91, 0.0, 7.68], [0.0, 9.54, 7.68], [0.0, 11.45, 9.72], [1.91, 9.54, 9.78], [3.82, 9.54, 11.87], [1.91, 0.0, 11.87], [1.91, 9.55, 14.02], [-0.0, 0.02, 13.98], [1.91, 0.13, 16.13], [3.82, 9.59, 16.07], [-0.0, 7.61, 18.72], [1.91, 9.52, 17.86], [1.91, 4.7, 30.71], [0.0, 6.72, 30.27], [0.0, 8.4, 30.27], [1.91, 7.56, 28.82], [3.81, 9.5, 28.91], [0.0, 5.61, 28.91], [1.91, 4.7, 27.24], [-0.0, 6.61, 27.17], [3.81, 8.51, 27.17], [1.91, 7.56, 25.56], [0.0, 9.47, 25.56], [0.0, 5.65, 25.56], [1.91, 4.71, 23.92], [3.82, 6.62, 23.98], [3.82, 8.53, 23.96], [1.91, 7.54, 22.32], [3.82, 9.41, 22.29], [3.82, 5.64, 22.29], [1.91, 10.25, 20.56], [0.0, 6.64, 20.87], [3.82, 8.36, 20.85], [1.91, 10.42, 30.71], [0.0, 1.0, 30.27], [0.0, 2.67, 30.27], [1.91, 1.84, 28.82], [3.81, 3.78, 28.91], [0.0, 11.34, 28.91], [1.91, 10.42, 27.24], [-0.0, 0.89, 27.17], [3.81, 2.79, 27.17], [1.91, 1.84, 25.56], [0.0, 3.74, 25.56], [0.0, 11.37, 25.56], [1.91, 10.45, 23.87], [0.0, 0.92, 23.85], [3.82, 2.79, 23.87], [1.91, 1.85, 22.05], [0.0, 3.87, 22.47], [3.82, 11.37, 22.21], [1.91, 4.7, 20.6], [0.0, 0.65, 20.62], [3.82, 2.19, 19.9]], "largest_force_eV_per_A": 0.02}, "notes_on_the_results": {"warnings": ["The crystals have begun to react or mix, and the values include that. These atoms have lost at least half of their shortest bonds to their own crystal, and are bonded to the other: 1 B of YB₂ (from B to Ti)."]}, "run_times": ["structure search with the learned potential PET-MAD and D3 (78 atoms): 126 s on 16 vCPUs (Intel Xeon).", "r²SCAN+rVV10 relaxation of a slab in our DFT code, 5 runs (36 to 78 atoms): 22 to 103 s each on 16 vCPUs (AMD EPYC, Intel Xeon).", "r²SCAN+rVV10 single point of a slab in our DFT code, 5 runs (36 to 78 atoms): 14 to 106 s each on 16 vCPUs (AMD EPYC, Intel Xeon)."]}